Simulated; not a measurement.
{"formula": "YOF", "space_group": "P4/nmm", "property": "surface energy and band edges", "of": {"face": "(0 0 1)", "termination": "F, with Y at 2.21 Å beneath it as cut"}, "method": {"name": "r²SCAN on a slab, with HSE06 for the band edges that are marked so", "program": "dft", "known_error": "In our tests on ten faces, ionisation energies were on average 0.4 eV off in HSE06 and 0.8 in r²SCAN, and up to 1.1 and 1.7 too low (MgO), and seven faces' affinities 0.3 and 0.4 eV off on average, and up to 0.9 and 1.2; the surface energy is untested."}, "notes": ["The band edges are the crystal's own, and leave out the face's states in the gap.", "The cut isn't flat, but goes round some atoms.", "The cut breaks 53.5 Y–F (2.95 Å) bonds per nm², for the two new faces together.", "The slab is bare and stoichiometric. A learned potential (PET-OMat) chose its cut and starting positions, from which r²SCAN relaxed it, with its middle held. A reconstruction may have been missed.", "The remaining notes are on the crystal's structure and ground state.", "A crystal with this formula and space group has been made, but this one began from another, predicted structure, and needn't have the same arrangement of atoms.", "The gap in r²SCAN is typically 20 to 30% too narrow, by our tests."], "caution": "Some of these results are doubtful; see the notes after them.", "structure": {"origin_choice": 2, "cell": {"a": 3.866, "c": 5.495}, "sites": [["Y", "2c", 0.25, 0.25, 0.1971], ["O", "2a", 0.75, 0.25, 0], ["F", "2c", 0.25, 0.25, 0.5988]], "relaxed_in": "r²SCAN", "starting_structure": "a guess, made by putting other elements into a known structure and scaling its cell", "slab": {"atoms": 24, "thickness_A": 22.0, "surface_cell": {"a": 3.87, "b": 3.87, "gamma": 90.0}}}, "values": {"surface_energy_J_per_m2": null, "ionisation_energy_eV": 10.91, "electron_affinity_eV": 5.46, "ionisation_energy_hse06_eV": 11.82, "electron_affinity_hse06_eV": 5.37, "gap_at_face_eV": 5.26, "filled_surface_states_above_valence_top_eV": 0.2, "tensile_surface_stress_averaged_over_directions_N_per_m": -3.4, "outer_atoms_move_out_from_slab_middle_A": {"F": -0.23}}, "ground_state": {"method": "r²SCAN", "program": "dft", "energy_above_hull_meV_per_atom": 114, "magnetic_order": "none"}, "notes_on_the_results": {"notes": ["Relaxed in a learned potential, the crystal would itself distort in this face's cell. That may have lowered the surface energy by up to 0.56 J/m², so it isn't given as a value. The slab's free planes may have distorted too, so its other values are less sure.", "The remaining notes are on the crystal's structure and ground state.", "The crystal lies 114 meV per atom above another structure of this formula, a measured one (COD 2106385) in space group R-3m."]}, "run_times": {"this_property": ["The learned potential PET-OMat, first guess at the structure, which DFT may not use (6 atoms): 8 s on 4 vCPUs (AMD EPYC).", "The learned potential PET-OMat, screening and relaxations of candidate slabs, 4 runs (at most 128 atoms): from 97 s (1 face) to 5.0 min (12 faces) on 16 vCPUs (AMD EPYC), summing to 11 min.", "r²SCAN relaxation in a fixed cell, 7 runs (cell with vacuum): from 6 s (24 atoms, 25 k-points, 2 steps) to 79 s (72 atoms, 10 k-points, 16 steps) on 16 vCPUs (AMD EPYC), summing to 2.9 min.", "r²SCAN relaxation in a fixed cell (18 atoms, 25 k-points, cell with vacuum, 5 steps): 16 s on 4 vCPUs (AMD EPYC).", "r²SCAN single point, 11 runs: from 5 s (6 atoms, 180 k-points) to 32 s (30 atoms, 18 k-points, cell with vacuum) on 4 vCPUs (AMD EPYC), summing to 2.3 min.", "r²SCAN single point, 4 runs (cell with vacuum): from 13 s (42 atoms, 18 k-points) to 34 s (72 atoms, 12 k-points) on 16 vCPUs (AMD EPYC), summing to 80 s.", "r²SCAN single point with band energies, 4 runs (cell with vacuum): from 9 s (24 atoms, 36 k-points, bands at 23 k-points) to 76 s (72 atoms, 12 k-points, bands at 21 k-points) on 16 vCPUs (AMD EPYC), summing to 2.1 min.", "r²SCAN single point with band energies, 2 runs (6 atoms, bands at 1 k-point): 5 s (108 k-points) and 6 s (64 k-points) on 4 vCPUs (AMD EPYC).", "HSE06 single point with band energies (6 atoms, 64 k-points, bands at 1 k-point): 5 s on 16 vCPUs (AMD EPYC).", "HSE06 single point, 3 runs (cell with vacuum): from 13 s (18 atoms, 16 k-points) to 31 s (30 atoms, 8 k-points) on 16 vCPUs (AMD EPYC), summing to 63 s.", "Together these used 5.0 vCPU-hours.", "These runs were for 4 cuts of its faces together."]}}